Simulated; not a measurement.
{"title": "The binding of Ti–C pairs in Rh", "host": {"structure": "face-centred cubic", "space_group": "Fm-3m (225)", "sites_in_the_supercell": 108, "its_shortest_side_Å": 11.4}, "method": "Plane-wave PAW DFT in VASP 6.6.1, at 0 K and with no zero-point energy, in one periodic supercell of the ideal crystal. The learned potential PET-MAD proposed starts, and r²SCAN relaxed them. PBEsol and RPBE are single points on those structures, scaled to each one's own volume, and might themselves prefer others. All three share r²SCAN's corrections for a denser k-mesh and for elastic images. Relaxations were at a fixed lattice, at 420 eV on a 2×2×2 shifted mesh. The pairs' began shaken, and any symmetry that they nearly ended with was then made exact. The guests' values are from final single points at 500 eV, on a 4×4×4 shifted mesh, with Gaussian smearing of 0.2 eV extrapolated to none. The denser mesh is 6×6×6 shifted, with r²SCAN's density held, so VASP warns of its stress and forces, which aren't used. The potential relaxed 33 placings of the pair, and r²SCAN 3 of those: the nearest few, and the potential's lowest. So a lower form, or a bound one further apart, can have been missed. Sites are compared without the correction for images, with a replaced atom going to the bulk. Alone, Ti was first relaxed without spin, and then given a starting moment in the final point. No lone moment over 0.15 μB lasted, and the pairs ran without spin. A run with spin began with a few cycles of PBEsol+U, which aren't meant to converge, so that its moments started full. No value has a U.", "definitions": "A binding energy is the total energy of the two lone guests' cells, less that of the pair's cell and the perfect one, so it's positive where they attract. It's corrected for each cell's elastic energy with its periodic images, by point dipoles in an anisotropic continuum, from r²SCAN's stresses and stiffness in all three methods. Each guest is on the site that r²SCAN found lowest for it alone, of those listed as tried, and may shift in a pair. Only the lowest place of each sort is given, and another, such as a second kind of void, can lie within 0.03 eV. The host lacks only the atoms that the guests replace. No further vacancy, antisite or third guest takes part, and nothing precipitates, though any of those may lie far lower. Spins are collinear, with no spin–orbit coupling. A relaxation volume is that by which the free crystal would swell, and a moment is that in the atom's own sphere. A guest's neighbours are the host's atoms up to 0.35 Å beyond its nearest. A lone guest's offset of under 0.1 Å from its site may only be left from a shaken start.", "lab_check": "Pairs of a substitutional and an interstitial guest missed our mark against measurements. For O with Ti, V and Ta in Nb, r²SCAN binds too weakly by 0.19, 0.14 and 0.24 eV (27, 25 and 80%), so its mean error is 37% of their mean binding, where the mark was 30%. The signs and the order are right. Those measurements (Lauf and Altstetter, Acta Metall. 27, 1979) rest on a model of trapping in alloys of a few per cent. No other host, and no interstitial but O, was checked.", "known_errors": "The cell's size is probably the largest error. Going from 108 to 256 atoms moved r²SCAN's binding energy of the closest pair by 0.004 eV (2%) for Al–Al in Cu and 0.005 (10%) for Cu–Cu in Al, but by 0.08 (48%) for Ti–O in Al, whose greatest fell by 0.06 (60%). So one of under about 0.1 eV may be the cell's, even where the methods agree. Relaxing at the coarser settings can leave 0.02 eV, which is 20% of a weak binding of 0.1 eV. In five cases, denser meshes moved r²SCAN's by up to 0.024 eV (at most 14% of a case's largest), and the other two methods', with the shared correction, by up to 0.04 (at most 42%). In two, a higher cutoff with harder datasets moved them by up to 0.008 eV (5%). Those tests moved a lone guest's relaxation volume by up to 1.3 Å³ (20%). A harder search with the same potential, from another seed, found no lower pair in 6 of 6 cases. All these tests were in Al or Cu, but for one of the self-consistent mesh in Mo. Halving the smearing moves a binding energy by 0.005 eV on average (5% of a weak one), and by up to 0.025. No second code has repeated these values.", "host's_volume_per_atom_Å³": {"r²SCAN": 13.77, "PBEsol": 13.5, "RPBE": 14.31}, "lone_guests_in_r²SCAN": {"Ti": {"site": "in place of Rh", "neighbours_Å": "12 Rh at 2.68", "off_its_site_Å": 0.0, "Bader_charge": 1.53, "moment_μB": 0.0, "relaxation_volume_Å³": 1.3, "principal_elastic_dipoles_eV": [2.2, 2.2, 2.2]}, "C": {"site": "between the sites", "other_sites_tried_eV_above_it": {"off-centre in a vacancy of Rh": 1.31}, "neighbours_Å": "6 Rh at 2.00", "Bader_charge": -0.56, "relaxation_volume_Å³": 8.2, "principal_elastic_dipoles_eV": [14.5, 14.5, 14.5]}}, "pairs": [{"distance_Å": 2.19, "binding_energy_eV": {"r²SCAN": -0.046, "PBEsol": -0.038, "RPBE": -0.044}, "of_which_the_corrections_eV": {"for_images": 0.005, "to_the_densest_mesh": 0.011}, "r²SCAN": {"shared_neighbours": 4, "change_in_relaxation_volume_Å³": -0.3, "host's_largest_move_Å": 0.15, "Ti": {"neighbours_Å": "4 Rh at 2.59, 4 Rh at 2.70, 4 Rh at 2.85", "off_its_site_Å": 0.16, "Bader_charge": 1.54}, "C": {"neighbours_Å": "1 Rh at 1.93, 4 Rh at 1.99", "Bader_charge": -0.69}}}, {"distance_Å": 3.36, "binding_energy_eV": {"r²SCAN": 0.086, "PBEsol": 0.103, "RPBE": 0.092}, "of_which_the_corrections_eV": {"for_images": 0.005, "to_the_densest_mesh": 0.01}, "r²SCAN": {"shared_neighbours": 3, "change_in_relaxation_volume_Å³": -0.2, "host's_largest_move_Å": 0.1, "Ti": {"neighbours_Å": "3 Rh at 2.65, 6 Rh at 2.69, 3 Rh at 2.72", "off_its_site_Å": 0.05, "Bader_charge": 1.53}, "C": {"neighbours_Å": "6 Rh at 2.00", "Bader_charge": -0.56}}}, {"distance_Å": 4.27, "binding_energy_eV": {"r²SCAN": 0.055, "PBEsol": 0.057, "RPBE": 0.047}, "of_which_the_corrections_eV": {"for_images": 0.004, "to_the_densest_mesh": 0.006}, "r²SCAN": {"shared_neighbours": 1, "change_in_relaxation_volume_Å³": -0.3, "host's_largest_move_Å": 0.11, "Ti": {"neighbours_Å": "1 Rh at 2.63, 2 Rh at 2.67, 6 Rh at 2.68, 1 Rh at 2.69, 2 Rh at 2.70", "off_its_site_Å": 0.02, "Bader_charge": 1.53}, "C": {"neighbours_Å": "4 Rh at 2.00, 1 Rh at 2.01, 1 Rh at 2.02", "Bader_charge": -0.56}}}], "greatest_binding_energy_of_these_eV": {"r²SCAN": 0.086, "PBEsol": 0.103, "RPBE": 0.092}, "the_methods'_agreement": {"the_closest_form": "repels in r²SCAN, PBEsol and RPBE", "each_method's_lowest_form": "attracts in r²SCAN, PBEsol and RPBE", "methods_that_prefer_another_form_than_r²SCAN's_by_over_0.02_eV": "none"}, "pairing_constant": {"about": "The number of pairs over the product of the lone guests' numbers, all three counted per host atom, in a dilute solution at equilibrium. It's summed over the listed forms that bind, each by its number of orientations, and has no vibrational or magnetic entropy, so it's good only to an order of magnitude at best. It's less sure where a lone guest rattles on its site, as F does in Cu, whose 24 orientations could as well count as one. The guests may not move fast enough to reach it.", "log10_at_100_°C": {"r²SCAN": 2.4, "PBEsol": 2.5, "RPBE": 2.4}, "log10_at_400_°C": {"r²SCAN": 2.0, "PBEsol": 2.0, "RPBE": 2.0}}, "atoms_near_r²SCAN's_lowest_pair_Å": "Ti 0.00 0.00 0.00; C -1.94 -1.94 1.94; Rh -1.93 -3.94 1.93; Rh -3.94 -1.93 1.93; Rh -1.93 -1.93 3.94; Rh -1.92 0.06 1.92; Rh -1.92 -1.92 -0.06; Rh 0.06 -1.92 1.92; Rh 1.87 1.87 0.02; Rh -0.02 1.87 -1.87; Rh 1.87 -0.02 -1.87; Rh -1.92 1.87 0.01; Rh -0.01 1.87 1.92; Rh 1.87 -0.01 1.92; Rh -1.92 -0.01 -1.87; Rh 1.87 -1.92 0.01; Rh -0.01 -1.92 -1.87; Rh -3.86 -3.86 3.86; Rh -3.86 0.00 0.00; Rh 0.00 0.00 3.86; Rh 0.00 -3.86 0.00; Rh -3.88 0.00 3.88; Rh -3.88 -3.88 0.00; Rh 0.00 -3.88 3.88", "run_times": ["a reference's energy against its size, by r²SCAN in VASP (1 atoms): 79 s on 32 vCPUs (AMD EPYC).", "a reference's energy against its size, by PBEsol in VASP (1 atoms): 105 s on 32 vCPUs (AMD EPYC).", "a reference's energy against its size, by RPBE in VASP (1 atoms): 43 s on 32 vCPUs (AMD EPYC).", "a relaxation by r²SCAN at the quick settings, in VASP, 9 runs (108 to 109 atoms): 1,377 to 3,663 s each on 32 vCPUs (AMD EPYC, Intel Xeon).", "the strained host, for its stiffness, by r²SCAN in VASP, 6 runs (1 atoms): 308 to 544 s each on 32 vCPUs (AMD EPYC, Intel Xeon).", "tests of the perfect cell for a distortion and a moment, by r²SCAN in VASP (108 atoms): 8,045 s on 32 vCPUs (AMD EPYC).", "a single point by r²SCAN at the final settings, and on a denser mesh with its density held, in VASP, 7 runs (108 to 109 atoms): 3,075 to 15,377 s each on 32 vCPUs (AMD EPYC, Intel Xeon).", "a search with the learned potential PET-MAD, 6 runs: 38 to 135 s each on 8 vCPUs (AMD EPYC).", "a single point by PBEsol at the final settings, in VASP, 6 runs (108 to 109 atoms): 488 to 3,099 s each on 32 vCPUs (AMD EPYC, Intel Xeon).", "a single point by RPBE at the final settings, in VASP, 6 runs (108 to 109 atoms): 757 to 4,566 s each on 32 vCPUs (AMD EPYC, Intel Xeon)."]}